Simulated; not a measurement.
{"formula": "AgCl", "space_group": "Fm-3m", "property": "relaxed structure and ground state", "method": {"name": "optB88-vdW", "program": "VASP 6.6.1", "in_general": "The crystal is relaxed with density functional theory in VASP, a plane-wave PAW code, using optB88-vdW, a nonlocal van der Waals functional, with spin. DFT starts from a learned potential's guess (PET-MAD or PET-OMat) where that lies near the starting structure, and from the starting structure too where the guess goes far. A few collinear magnetic orders are tried wherever a moment survives, and the relaxation keeps the starting symmetry unless such an order lowers it. All this is at 0 K, for perfectly ordered crystals, without zero-point energy, spin–orbit coupling or a Hubbard U. VASP gives the energies, forces and stresses, and our own optimiser moves the atoms and the cell, with the stress corrected for the finite cutoff."}, "structure": {"cell": {"a": 5.566}, "sites": [["Ag", "4a", 0, 0, 0], ["Cl", "4b", 0.5, 0.5, 0.5]], "relaxed_in": "optB88-vdW", "starting_structure": "a measured one from the Crystallography Open Database", "before_relaxation": {"space_group": "Fm-3m", "cell": {"a": 5.546}, "sites": [["Ag", "4a", 0, 0, 0], ["Cl", "4b", 0.5, 0.5, 0.5]]}}, "values": {"volume_Å3_per_atom": 21.55, "density_g_per_cm3": 5.52, "formation_energy_eV_per_atom": -0.604, "band_gap_eV": 0.89, "least_direct_gap_eV": 2.92, "magnetic_order": "none"}, "measured": ["Measured at an unlisted temperature: a = 5.546 Å (Hull and Keen, Physical Review B, 1999; COD 9011666). The relaxed volume is 1.1% larger."], "notes_on_the_results": {"notes": ["Relaxed AgCl: space group Fm-3m, 2 atoms in the primitive cell, 21.55 Å³ per atom, 5.52 g/cm³", "Neighbours: Ag has 6 Cl at 2.78 Å [AgCl₆ octahedron]. Cl has 6 Ag at 2.78 Å. The shortest Ag–Ag distance is 3.94 Å.", "Formation energy: −0.604 eV per atom, from fcc Ag (space group Fm-3m) and Cl₂ molecules.", "Magnetism: no moments. No lower state came from starting with parallel or opposed spins.", "Band gap (optB88-vdW): 0.89 eV, indirect, from L to Γ. The least direct gap is 2.92 eV, at a point near k = (0.11, 0.11, 0). Here k is in the reciprocal axes of the conventional cell."]}, "run_times": {"this_calculation": ["VASP, optB88-vdW single point, 5 runs: from 11 s (2 atoms, 5×5×5 k-mesh, spin-polarised, light settings) to 21 s (4 atoms, 64 k-points, spin-polarised, light settings) on 16 vCPUs (AMD EPYC), summing to 84 s.", "The learned potential PET-OMat, finite-difference Hessian to precondition DFT's relaxation (2 atoms): 9 s on 4 vCPUs (AMD EPYC).", "VASP, optB88-vdW relaxation (2 atoms, 5×5×5 k-mesh, 3 steps): 23 s on 16 vCPUs (Intel Xeon).", "VASP, optB88-vdW single point with band energies (2 atoms, 432 k-points, bands at 132 k-points): 22 s on 16 vCPUs (AMD EPYC).", "Together these used 35 vCPU-minutes."]}}